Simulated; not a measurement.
{"formula": "La2PdSn", "space_group": "Amm2", "property": "electric field gradients and quadrupole couplings", "method": {"name": "r²SCAN", "program": "our DFT code", "known_error": "In our tests on 74 crystals, 83 quadrupole couplings of various elements lay typically 10% from the measured ones, and within 25% four times in five, though small ones can be far off."}, "notes": ["The gradients are for atoms at rest. Vzz is the tensor's principal value of largest size. A coupling is the size of eQVzz/h, for the isotope's tabulated quadrupole moment Q (Stone, IAEA, INDC(NDS)-0833, 2021). A site's number counts its element's sites in the structure's order.", "Spin–orbit coupling is left out, which can move the gradients at and beside Sn. In our tests it moved some heavy elements' by next to nothing, and Bi's in Bi₂Se₃ by over half.", "The gradient at Pd is what is left of large parts that cancel. In our repeats of gradients over 0.3 × 10²¹ V/m² that passed our other checks, our DFT code's and VASP's sizes differed by over a quarter at 3 of 36 sites of Pd and 12 of 55 of Pt."], "caution": "Some of these results are doubtful; see the notes after them.", "structure": {"cell": {"a": 4.552, "b": 4.383, "c": 11.774}, "sites": [["La", "2a", 0, 0, 0], ["La", "2b", 0.5, 0, 0.2791], ["Pd", "2a", 0, 0, 0.7263], ["Sn", "2b", 0.5, 0, 0.5673]], "relaxed_in": "r²SCAN", "starting_structure": "a calculated one from the Open Quantum Materials Database"}, "values": {"sites": {"La1": {"Vzz_1e21_V_per_m2": 8.04, "asymmetry": 0.09, "Vzz_axis": "along c (towards a neighbouring Pd)", "isotope": "139La", "quadrupole_coupling_size_MHz": 40.0, "highest_NQR_line_MHz": 8.57}, "La2": {"Vzz_1e21_V_per_m2": 5.19, "asymmetry": 0.74, "Vzz_axis": "along a", "isotope": "139La", "quadrupole_coupling_size_MHz": 25.9, "highest_NQR_line_MHz": 5.21}, "Pd": {"Vzz_1e21_V_per_m2": 11.3, "asymmetry": 0.14, "isotope": "105Pd", "quadrupole_coupling_size_MHz": 180, "highest_NQR_line_MHz": 53.9}, "Sn": {"Vzz_1e21_V_per_m2": 6.11, "asymmetry": 0.96}}}, "ground_state": {"method": "r²SCAN", "program": "our DFT code", "energy_above_hull_meV_per_atom": 77, "magnetic_order": "none"}, "notes_on_the_results": {"notes": ["At Pd and Sn, a coarser mesh of k-points may change the gradient by up to a quarter, or by 0.04 × 10²¹ V/m² where it is small.", "Where the asymmetry is near 1, Vzz's sign and axis say little."]}, "run_times": {"this_property": ["Our DFT code, r²SCAN single point with electric field gradients, 2 runs (4 atoms): 26 s (3,600 k-points) and 59 s (9,000 k-points) on 16 vCPUs."]}}